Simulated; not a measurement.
{"formula": "KMgP", "space_group": "P4/nmm", "property": "spin–orbit splittings at the band edges", "method": {"name": "r²SCAN with spin–orbit coupling", "program": "dft", "known_error": "In our tests on 11 semiconductors with no atom heavier than tellurium, r²SCAN's split-off energies were typically 5% under the measured ones (in Carrier and Wei, arXiv:cond-mat/0403409), while its gaps are usually too narrow, and its spin splittings have had only one test against measurement (Sakano et al., arXiv:1205.3005)."}, "notes": ["The bands, and so the gap, were made self-consistent with spin–orbit coupling, with no atom moved.", "The crystal has an inversion, which with time reversal keeps every level twofold, so no band's spins are split.", "The remaining notes are on the crystal's structure and ground state.", "The gap in r²SCAN is typically 20 to 30% too narrow, by our tests."], "structure": {"origin_choice": 2, "cell": {"a": 4.448, "c": 7.562}, "sites": [["K", "2c", 0.25, 0.25, 0.3602], ["Mg", "2a", 0.75, 0.25, 0], ["P", "2c", 0.25, 0.25, 0.8151]], "relaxed_in": "r²SCAN", "starting_structure": "a calculated one from the Materials Project"}, "values": {"r²SCAN_gap_without_the_coupling_eV": 2.3, "r²SCAN_gap_with_the_coupling_eV": 2.29, "valence_top_at": "Z", "conduction_bottom_at": "Γ", "valence_spin_splitting_meV": 0, "valence_spin_splitting_coefficient_α_eV_Å": 0, "conduction_spin_splitting_meV": 0, "conduction_spin_splitting_coefficient_α_eV_Å": 0}, "ground_state": {"method": "r²SCAN", "program": "dft", "energy_above_hull_meV_per_atom": 0, "magnetic_order": "none"}, "notes_on_the_results": {"notes": ["Without the coupling, neither edge is a threefold level that lies clear of the other bands, so no split-off energy is given."]}, "run_times": {"this_property": ["r²SCAN+SOC single point with band energies (6 atoms, 75 k-points, with a search for the band edges over many further k-points): 5 s on 16 vCPUs (AMD EPYC)."]}}